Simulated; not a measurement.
{"material": "amorphous Zr₆₉Si₃₁ oxide", "family": "amorphous high-κ oxides", "design": {"base": "Zr", "second": "Si", "second_percent": 31, "third": null, "third_percent": 0, "fourth": null, "fourth_percent": 0, "nitrogen": 0}, "nominal_atomic_percent": {"O": 66.67, "Si": 10.33, "Zr": 23.0}, "method": "One cell of this glass, which learned potentials quenched from the melt and DFT then relaxed. One cell's values scatter about the glass's. Springs kept the hot anions from pairing. So fast a quench leaves more disorder than a real glass has, and the composition may really crystallise or unmix. VASP then calculated the cells in r²SCAN+rVV10 at one k-point, without spin. A cell counts as relaxed if no force is over 0.15 eV/Å. A learned potential proposes how the ions follow a strain or a field, and directions in which it slides are pinned. That can leave one cell's modulus a fifth too high. The moduli are Voigt's averages, an upper bound. Neighbours are counted within 1.32 times the cation's usual distance to its three nearest anions, and their means are over the cations. The mean bond length averages each kind of bond's median. The formation energy is from the elements' crystals and molecules, whose runs had their own cutoff and k-meshes, with no correction. The electrons' responses are plain r²SCAN's. The spectrum is of independent electrons on a finer mesh, with the empty bands raised by HSE06's shift. Tauc's line is fitted where α is 30,000 to 200,000 per cm, and no gap is given where it ends well below the cells' lowest transitions. The index is at 633 nm, from ε∞ in a finite field, with that spectrum's dispersion.", "check_against_measurements": {"summary": "Against measurements on dense films and bulk glasses of oxides and oxynitrides, this method's mean error, and its root-mean-square error in a change, were: density 1% low and 5% (45 cases); Young's modulus 18% low and 21% (29 cases); index 1% high and 3% (34 cases); dielectric constant κ 3% low and 37% (76 cases); Tauc gap 13% low and 23% (31 cases, and 1 with no value). Over amorphous materials of all sorts, they were 1% high and 2% for 50 bond lengths, and 1% high and 13% for 53 coordination numbers. No formation energy or thermal conductivity was compared.", "properties": {"density": {"bar": "met", "least_change_taken_as_resolved": "12%"}, "Young's modulus": {"bar": "missed, with an error in a change of 21% (23% among films), against a bar of 11% and 64% for predicting no change", "least_change_taken_as_resolved": "26%"}, "refractive index": {"bar": "missed, with an error in a change of 4.1% among films, against a bar of 3.5% and 19% for predicting no change", "least_change_taken_as_resolved": "7%"}, "dielectric constant κ": {"bar": "missed, with an error in a change of 37% (45% among films), against a bar of 15% and 90% for predicting no change", "least_change_taken_as_resolved": "57%"}, "Tauc gap": {"bar": "missed, with an error in a change of 23%, against a bar of 9% and 39% for predicting no change", "least_change_taken_as_resolved": "26%"}, "mean bond length": {"bar": "missed, with an error in a change of 2.7% among films, against a bar of 2% and 22% for predicting no change", "least_change_taken_as_resolved": "4%"}, "mean coordination number": {"bar": "missed, with an error in a change of 13% (15% among films), against a bar of 10% and 69% for predicting no change", "least_change_taken_as_resolved": "17%"}}}, "known_limit": "In the comparison with measurements, five of nine films with much La or Zr had a calculated κ of 1.6 to 1.8 times the measured one, though two of LaLuO₃ had a third too little. So a rise in κ that comes from adding either may not be real.", "atoms_in_the_cell": {"O": 68, "Si": 11, "Zr": 23}, "density_g_per_cm3": 4.571, "youngs_modulus_gpa": 118.345, "mean_coordination": 5.588, "mean_bond_length_angstrom": 2.015, "formation_energy_ev_per_atom": -3.403, "static_dielectric_constant": 15.783, "refractive_index": 1.996, "tauc_gap_ev": 5.097, "bulk_modulus_gpa": 115.92, "shear_modulus_gpa": 44.496, "electronic_dielectric_constant": 3.866, "hse06_gap_between_levels_at_gamma_ev": 5.145, "failures": [], "structure_from_the_learned_potential": {"cubic_cell_side_angstrom": 10.829, "positions_angstrom": {"O": [[5.05, 9.56, 7.53], [2.922, 1.149, 5.651], [6.677, 1.13, 0.174], [2.716, 4.29, 3.091], [1.309, 7.759, 8.411], [8.628, 9.977, 0.236], [5.913, 7.174, 6.95], [10.711, 4.466, 10.21], [4.099, 3.635, 5.957], [2.082, 6.707, 4.635], [7.695, 4.219, 8.912], [5.425, 0.615, 2.578], [0.161, 3.156, 8.063], [2.763, 8.496, 0.789], [5.296, 9.317, 4.503], [5.465, 3.546, 2.131], [1.45, 9.976, 9.775], [8.987, 3.753, 6.517], [7.893, 0.693, 6.696], [3.411, 0.843, 0.039], [3.845, 6.853, 2.408], [6.639, 6.372, 2.905], [2.957, 9.458, 3.293], [5.603, 0.934, 5.381], [9.763, 5.948, 3.152], [7.796, 8.703, 3.533], [3.162, 1.712, 2.778], [10.688, 5.746, 7.028], [8.407, 7.075, 8.063], [5.415, 0.956, 8.534], [0.912, 3.857, 5.342], [6.497, 3.837, 4.762], [9.992, 9.21, 8.714], [10.281, 7.259, 5.261], [2.726, 3.325, 0.814], [4.924, 5.024, 8.207], [1.424, 10.653, 1.474], [6.628, 7.37, 10.211], [2.59, 5.672, 7.113], [8.67, 1.404, 9.601], [9.014, 1.444, 1.461], [5.968, 8.609, 1.716], [0.396, 1.091, 4.626], [0.636, 8.461, 2.56], [8.094, 1.086, 4.13], [2.611, 2.392, 7.973], [7.993, 4.639, 1.099], [5.028, 9.648, 10.122], [8.932, 3.506, 3.892], [4.81, 5.93, 0.208], [2.666, 5.103, 9.731], [8.567, 7.554, 1.466], [3.423, 8.077, 6.253], [3.974, 7.332, 8.74], [8.849, 6.084, 10.128], [10.618, 7.809, 10.642], [7.339, 9.832, 8.817], [1.179, 5.853, 1.26], [0.622, 2.781, 2.405], [1.119, 9.365, 5.757], [9.653, 9.904, 4.623], [0.931, 1.579, 10.396], [7.776, 6.044, 5.766], [5.631, 3.383, 10.365], [6.276, 2.942, 7.15], [4.613, 5.914, 4.963], [7.782, 8.867, 6.252], [10.682, 0.495, 6.907]], "Si": [[1.874, 0.338, 10.813], [4.553, 8.052, 7.376], [1.951, 9.203, 1.994], [0.073, 10.512, 5.433], [7.59, 7.362, 6.735], [7.175, 7.787, 2.339], [0.555, 8.663, 9.476], [3.488, 5.731, 8.489], [5.747, 10.206, 8.844], [8.246, 0.682, 0.289], [2.204, 2.922, 2.334]], "Zr": [[4.857, 1.842, 1.127], [9.629, 4.866, 8.468], [3.061, 5.408, 1.213], [4.123, 0.278, 4.002], [9.047, 0.046, 8.14], [7.011, 4.432, 2.857], [2.748, 4.874, 5.072], [4.71, 7.997, 0.334], [9.828, 5.176, 5.197], [5.764, 4.972, 6.32], [6.755, 5.319, 10.409], [9.83, 8.054, 3.513], [10.073, 5.875, 0.948], [1.137, 2.209, 6.526], [6.769, 2.427, 9.169], [9.86, 1.849, 3.167], [8.489, 8.169, 10.011], [7.179, 10.207, 4.911], [3.968, 7.728, 4.164], [1.238, 7.431, 6.446], [7.696, 2.477, 5.591], [1.487, 3.292, 9.636], [4.385, 1.862, 6.852]]}}, "structure_relaxed_by_dft": {"cubic_cell_side_angstrom": 10.828, "positions_angstrom": {"O": [[5.061, 9.565, 7.523], [2.922, 1.153, 5.655], [6.682, 1.142, 0.177], [2.724, 4.279, 3.091], [1.324, 7.751, 8.416], [8.616, 9.969, 0.259], [5.926, 7.176, 6.949], [10.704, 4.47, 10.212], [4.102, 3.642, 5.973], [2.083, 6.697, 4.641], [7.701, 4.211, 8.907], [5.424, 0.622, 2.58], [0.157, 3.162, 8.064], [2.753, 8.461, 0.782], [5.296, 9.316, 4.514], [5.448, 3.56, 2.135], [1.46, 9.974, 9.767], [8.988, 3.75, 6.509], [7.89, 0.693, 6.685], [3.408, 0.846, 0.041], [3.838, 6.831, 2.424], [6.637, 6.399, 2.946], [2.961, 9.446, 3.281], [5.596, 0.937, 5.38], [9.768, 5.944, 3.141], [7.793, 8.731, 3.527], [3.145, 1.699, 2.783], [10.697, 5.745, 7.021], [8.415, 7.058, 8.066], [5.427, 0.962, 8.53], [0.913, 3.866, 5.345], [6.485, 3.84, 4.764], [9.992, 9.197, 8.712], [10.281, 7.258, 5.257], [2.716, 3.314, 0.817], [4.946, 5.026, 8.225], [1.419, 10.635, 1.467], [6.62, 7.381, 10.196], [2.606, 5.671, 7.118], [8.671, 1.387, 9.588], [9.02, 1.469, 1.447], [5.947, 8.612, 1.714], [0.404, 1.106, 4.634], [0.637, 8.438, 2.563], [8.083, 1.089, 4.122], [2.612, 2.403, 7.986], [7.952, 4.639, 1.094], [5.018, 9.669, 10.122], [8.916, 3.513, 3.886], [4.819, 5.928, 0.215], [2.676, 5.098, 9.737], [8.554, 7.556, 1.467], [3.431, 8.069, 6.251], [3.988, 7.334, 8.745], [8.836, 6.08, 10.136], [10.619, 7.806, 10.642], [7.34, 9.832, 8.822], [1.183, 5.847, 1.258], [0.61, 2.79, 2.416], [1.131, 9.359, 5.766], [9.676, 9.913, 4.603], [0.914, 1.575, 10.399], [7.792, 6.047, 5.753], [5.62, 3.374, 10.357], [6.278, 2.942, 7.149], [4.617, 5.914, 4.97], [7.814, 8.873, 6.256], [10.688, 0.485, 6.908]], "Si": [[1.87, 0.338, 10.81], [4.563, 8.054, 7.373], [1.948, 9.182, 1.99], [0.092, 10.515, 5.429], [7.607, 7.362, 6.73], [7.165, 7.804, 2.341], [0.563, 8.658, 9.477], [3.499, 5.728, 8.496], [5.749, 10.213, 8.842], [8.251, 0.684, 0.285], [2.194, 2.913, 2.341]], "Zr": [[4.854, 1.852, 1.123], [9.624, 4.879, 8.468], [3.063, 5.402, 1.213], [4.116, 0.282, 4.004], [9.041, 0.029, 8.122], [7.001, 4.45, 2.863], [2.756, 4.866, 5.064], [4.71, 8.006, 0.307], [9.839, 5.172, 5.179], [5.772, 4.976, 6.323], [6.735, 5.327, 10.389], [9.822, 8.063, 3.514], [10.073, 5.869, 0.954], [1.127, 2.214, 6.531], [6.78, 2.43, 9.168], [9.848, 1.848, 3.167], [8.495, 8.168, 10.017], [7.166, 10.217, 4.915], [3.981, 7.725, 4.163], [1.241, 7.423, 6.448], [7.688, 2.48, 5.589], [1.485, 3.292, 9.646], [4.376, 1.867, 6.866]]}}, "run_times": ["melt and quench on the learned potential PET-MAD-S 1.6 (with VASP's single points, to correct its pressure), 6 runs (99 to 102 atoms): 3,960 to 11,798 s each on 4 vCPUs (AMD EPYC, Intel Xeon).", "r²SCAN+rVV10 relaxation in VASP, 6 runs (99 to 102 atoms): 288 to 762 s each on 16 vCPUs (AMD EPYC, Intel Xeon).", "r²SCAN response to a field in VASP, 4 runs (99 to 102 atoms): 1,722 to 2,469 s each on 16 vCPUs (AMD EPYC).", "r²SCAN+rVV10 force constants in VASP, 4 runs (99 to 102 atoms): 417 to 698 s each on 16 vCPUs (AMD EPYC, Intel Xeon).", "r²SCAN+rVV10 elastic constants in VASP, 6 runs (99 to 102 atoms): 712 to 1,103 s each on 16 vCPUs (AMD EPYC).", "HSE06 levels in VASP, 4 runs (99 to 102 atoms): 125 to 308 s each on 16 vCPUs (AMD EPYC, Intel Xeon).", "r²SCAN optical spectrum in VASP, 4 runs (99 to 102 atoms): 603 to 922 s each on 16 vCPUs (AMD EPYC)."]}